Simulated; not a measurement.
{"formula": "Na3Sc3MoO8", "space_group": "C2/m", "property": "effective masses", "method": {"name": "r²SCAN+U without spin–orbit coupling or phonons, as the bare bands' conductivity masses, averaged over each edge's carriers at 300 K", "program": "The DFT code and BoltzTraP2 26.3.1"}, "notes": ["A carrier's mass is the harmonic mean over directions.", "The distance to the next band is the least at one k-point, among the states within 0.1 eV of the edge.", "The moments are held in their order, which a real crystal may have lost at 300 K. Another order, even of nearly the same energy, can halve or double a heavy mass.", "Values are capped at 50 mₑ. A heavier mass is only rough, and the interpolation's noise can make it far too light.", "These masses can depend strongly on the U, and with the same U two codes differed by a quarter in one of our tests. Real carriers in such a crystal may hop as small polarons, which are left out.", "The remaining notes are on the crystal's structure and ground state.", "The gap in r²SCAN+U may be too narrow, but a U on Mo or W can also open a gap in a crystal that is really a metal.", "r²SCAN+U can choose the wrong magnetic order, or give one to a crystal that really has none.", "With a U, an order of the d orbitals can distort a crystal far more than it really does."], "caution": "Some of these results are doubtful; see the notes after them.", "values": {"electron_mass_mₑ": 3.0, "electron_masses_by_direction_mₑ": {"along b": 1.2, "along c": 6.0, "normal to the bc plane": "over 50"}, "electron_density_of_states_mass_mₑ": 4.6, "effective_density_of_conduction_states_at_300_K_per_cm3": 2.5e+20, "distance_to_the_next_conduction_band_of_its_spin_eV": 0.87, "hole_mass_mₑ": 43, "hole_masses_by_direction_mₑ": {"at 5° from a": 29, "along b": 33, "at 5° from the normal to the ab plane": "over 50"}, "hole_density_of_states_mass_mₑ": 16, "effective_density_of_valence_states_at_300_K_per_cm3": 1.6e+21, "distance_to_the_next_valence_band_of_its_spin_eV": 0.07}, "structure": {"cell": {"a": 10.95, "b": 6.264, "c": 6.532, "beta": 123.62}, "sites": [["Na", "2a", 0, 0, 0], ["Na", "4e", 0.25, 0.25, 0], ["Sc", "2d", 0, 0.5, 0.5], ["Sc", "4f", 0.25, 0.25, 0.5], ["Mo", "2c", 0, 0, 0.5], ["O", "4i", 0.2308, 0, 0.6971], ["O", "4i", 0.2677, 0, 0.2987], ["O", "8j", 0.0152, 0.2389, 0.3053]], "relaxed_in": "r²SCAN+U (U = 2.7 eV on Mo)", "starting_structure": "a calculated one from the Alexandria database"}, "ground_state": {"method": "r²SCAN+U", "program": "dft", "energy_above_hull_meV_per_atom": 46, "magnetic_order": "antiferromagnetic"}, "notes_on_the_results": {"notes": ["Electrons: 1.20 mₑ along b, 6.02 along c and 580 normal to the bc plane, with a harmonic mean of 2.99. Their density-of-states mass, with all bands and valleys, is 4.57 mₑ. At the edge's own wavevector, the next band of its spin lies 0.87 eV higher. Among the states within 0.1 eV of the edge, that vertical distance is no smaller.", "Holes: 29.1 mₑ at 5° from a, 33.1 along b and 210 at 5° from the normal to the ab plane, with a harmonic mean of 43.3. Their density-of-states mass, with all bands and valleys, is 16.2 mₑ. At the edge's own wavevector, the next band of its spin lies 0.20 eV lower. Among the states within 0.1 eV of the edge, that vertical distance falls to about 0.07 eV.", "The magnetic cell is twice as large as the crystal's primitive cell. That folds the bands, so the next band can be the same one, brought from another wavevector.", "The remaining notes are on the crystal's structure and ground state.", "The crystal's structure is within 0.1 Å of space group R-3m.", "The crystal's relaxation began in space group R-3m with 15 atoms in the primitive cell, and didn't keep that symmetry."], "on_the_method": {"known_error": "We have no test on magnets or on bands as narrow as its holes', whose masses depend strongly on the functional and the U, and whose real carriers often hop as small polarons."}}, "run_times": {"this_property": ["r²SCAN+U single point with band energies, 5 runs (30 atoms, 100 k-points, spin-polarised): from 67 s (bands at 48 k-points) to 3.4 min (bands at 320 k-points) on 16 vCPUs (Intel Xeon), summing to 11 min.", "BoltzTraP2, band interpolation and Boltzmann transport (30 atoms, 6 bands, 465 irreducible k-points): 4 s on 4 vCPUs (AMD EPYC).", "Together these used 3.0 vCPU-hours."]}}